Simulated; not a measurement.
{"formula": "CaCuF5", "space_group": "C2/c", "property": "band gap", "method": {"name": "HSE06, without phonons or spin–orbit coupling", "program": "dft", "known_error": "In our tests on 44 magnetic insulators of 3d metals, HSE06 missed the measured gap, mostly an edge of absorption, by 0.7 eV on average, and was usually too wide."}, "notes": ["Whether the gap is direct is judged in the zone of the magnetic cell, which is twice as large as the crystal's primitive cell and folds its bands.", "Excitations within a partly filled d shell can absorb light far below this gap.", "The remaining notes are on the crystal's structure and ground state.", "r²SCAN can choose the wrong magnetic order, or give one to a crystal that really has none."], "structure": {"cell": {"a": 8.902, "b": 6.374, "c": 7.491, "beta": 114.99}, "sites": [["Ca", "4e", 0, 0.454, 0.25], ["Cu", "4a", 0, 0, 0], ["F", "4e", 0, 0.0663, 0.25], ["F", "8f", 0.0132, 0.293, 0.9747], ["F", "8f", 0.2278, 0.0221, 0.6173]], "relaxed_in": "r²SCAN", "starting_structure": "a calculated one from the Materials Project"}, "values": {"band_gap_eV": 3.59, "gap_type": "direct", "least_direct_gap_eV": 3.59}, "ground_state": {"method": "r²SCAN", "program": "dft", "energy_above_hull_meV_per_atom": 9, "band_gap_eV": 1.42, "magnetic_order": "antiferromagnetic"}, "run_times": {"this_property": ["HSE06 single point with band energies (28 atoms, 24 k-points, bands at 9 k-points, spin-polarised): 1.7 min on 16 vCPUs (AMD EPYC)."]}}